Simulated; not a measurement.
{"subject": "Diffusion of one Mg adatom at a B step (with a triangular microfacet) of fcc Co(111)", "series": ["Adatoms at a B step (with a triangular microfacet) of fcc Co(111), in which the adatom changes", "Mg adatoms at a B step (with a triangular microfacet) of metals' close-packed faces, in which the substrate's metal changes"], "substrate": "The cell has Co₉₆ and one adatom, in 10.06 × 11.80 Å at 90°, and is 24.5 Å high. It was cut from the fcc crystal (a = 3.557 Å in RPBE), with close-packed rows along x, and its lowest 48 atoms are held. The slab is the vicinal (3 3 2) face, whose straight steps have no kinks and lie only five or six rows apart. In RPBE the slab's moments of over 0.3 μB are all parallel. The clean slab was relaxed in each semilocal method, also from one random shake, which found nothing lower by over 0.02 eV. No other reconstruction was tried, whatever the real face does.", "method": {"RPBE": "Plane-wave PAW in the DFT code, with a cutoff of 420 eV (the middle of a smooth one), 3 × 3 k-points centred on Γ, Gaussian smearing of 0.15 eV extrapolated to zero, and a dipole correction. Spin is collinear, with a free moment. Each site and saddle is converged to 0.03 eV/Å on DFT's own forces, and each saddle's DFT curvature along its path is negative or nearly zero, unless a doubt says otherwise. Forces had an SCF tolerance of 1e-6 eV an atom, which is looser than the default. Each energy had the default, and the program's search for lower electronic states. In a magnetic slab that search keeps the order of the slab's moments.", "r²SCAN+rVV10": "Converged in the same way at its own lattice constant (-1.5%), with a cutoff of 510 eV. Its points began at RPBE's, and it had no search of its own for other sites or paths.", "search": "The learned potential PET-OMat-S v1.0.0 and then PET-MAD-S v1.6.0, corrected to this case's 62 RPBE points, proposed the structures. From 17 unlike places it found 5 sites and traced 5 paths between sites, and 1 exchange with one surface atom, of which DFT followed the lowest if it came within about 0.6 eV of the hops. Every energy here is DFT's, but which sites a saddle joins, and the stability of each point in other directions, rest on that corrected potential.", "left_out": "The energies have no zero-point or thermal part, and no spin–orbit coupling. The cell is neutral, and the surface has no defects but those named."}, "known_errors": ["Against 5 measured barriers along steps, r²SCAN+rVV10's median error is 35% (0.27 eV), and against 10 measured Ehrlich–Schwoebel barriers it is 0.15 eV (120% of their mean size), with 0.68 eV the worst. PBEsol's are 39% and 136%, and RPBE's 30% and 98%. Always guessing the median measured value would err by 18% and 0.05 eV (44%), so both miss our marks. It was noticed afterwards that one measured descent probably counts from a trap at the step's brink. Counted so, r²SCAN+rVV10's median error falls to 0.10 eV (85%), which still misses. Real steps have kinks, at which descent can be easier. On flat faces, mostly of metals, r²SCAN+rVV10's barriers have a median error of 26% against 87 measurements, which misses our mark of 20%.", "Against 26 measured adsorption energies of metal atoms, nearly all on metals, r²SCAN+rVV10's median error is 26% (0.53 eV; always guessing the measured median gives 15%), and it binds too strongly in 21. That misses our mark of 10%.", "A harder search from other starts, begun on another potential, was made for 7 random cases of this sort (1 slower one had not ended, and may do worse). It changed none of 27 barriers by over 0.03 eV, and 1 more had a value in only one of the searches. Rearranged structures are only met by chance, and it met one over 0.1 eV below the usual search's lowest in none of those cases.", "In 4 random cases at steps, one more layer with a finer k-mesh and more vacuum changed barriers by a mean of 0.02 eV (4% of their mean size) and at most 0.05 eV, and adsorption energies by a mean of 0.01 eV (1% or less of their mean size) and at most 0.01 eV. It changed one case's Ehrlich–Schwoebel barriers by more, from +0.09 to -0.06 eV by a hop, and from -0.07 to -0.16 by exchange. Wider terraces weren't tried. "], "meanings": "An adsorption energy is from the clean slab and the free atom, and is negative where the atom binds. The terrace's hop runs along the step, between the first and second rows behind the edge's own. A barrier for descending counts from the lowest site at the brink, or from the terrace's if the brink has none. An Ehrlich–Schwoebel barrier is the descent's saddle less that of the terrace's hop. In an exchange the adatom takes the place of an atom of the edge, and pushes it out to the step's foot. Exchange on the terrace and along the foot isn't covered, though on some (100) faces it is the terrace's easier move.", "energies_eV": {"barrier for hopping on the terrace": {"RPBE": 0.028, "r²SCAN+rVV10": 0.027}, "barrier for hopping along the step's foot": {"RPBE": 0.137, "r²SCAN+rVV10": 0.133}, "barrier for descending by a hop": {"RPBE": 0.571, "r²SCAN+rVV10": 0.687}, "Ehrlich–Schwoebel barrier, by a hop": {"RPBE": 0.543, "r²SCAN+rVV10": 0.66}, "barrier for descending by exchange": {"RPBE": 0.713, "r²SCAN+rVV10": 0.685}, "Ehrlich–Schwoebel barrier, by exchange": {"RPBE": 0.685, "r²SCAN+rVV10": 0.658}, "energy at the step's foot, from the terrace": {"RPBE": -0.3, "r²SCAN+rVV10": -0.385}, "adsorption energy at the step's foot": {"RPBE": -1.977, "r²SCAN+rVV10": -2.838}}, "rates_per_second": {"about": "At 25, 100, 250 and 400 °C, for crossing one copy of that saddle from the site that its barrier counts from, by transition-state theory with no tunnelling or recrossing. Every method takes RPBE's prefactors, which treat the adatom alone, on a held slab, as a quantum harmonic oscillator. The prefactors haven't been checked against measurements, and an error of 0.1 eV in a barrier changes a rate 49-fold at 25 °C and 5.6-fold at 400 °C.", "hopping on the terrace": {"prefactor": "1.8e12, 1.8e12, 1.8e12, 1.8e12 (from vibrations of 2.3, 2.4 and 7.1 THz at the site, and 3.1 and 7.2 THz across the saddle)", "RPBE": "6.1e11, 7.6e11, 9.7e11, 1.1e12", "r²SCAN+rVV10": "6.3e11, 7.8e11, 9.9e11, 1.1e12"}, "hopping along the step's foot": {"prefactor": "2.6e12, 2.6e12, 2.6e12, 2.6e12 (from vibrations of 3.0, 4.9 and 6.7 THz at the site, and 5.5 and 6.8 THz across the saddle)", "RPBE": "1.2e10, 3.6e10, 1.2e11, 2.4e11", "r²SCAN+rVV10": "1.5e10, 4.1e10, 1.4e11, 2.6e11"}, "descending by a hop": {"prefactor": "2.8e12, 2.8e12, 2.8e12, 2.8e12 (from vibrations of 2.3, 2.4 and 7.1 THz at the site, and 2.4 and 5.9 THz across the saddle)", "RPBE": "6.3e2, 5.4e4, 8.7e6, 1.5e8", "r²SCAN+rVV10": "6.8e0, 1.5e3, 6.7e5, 2.0e7"}, "descending by exchange": {"prefactor": "1.8e12, 1.8e12, 1.8e12, 1.8e12 (assumed to be that for hopping on the terrace, so these rates may be tenfold off or more)", "RPBE": "1.6e0, 4.2e2, 2.4e5, 8.3e6", "r²SCAN+rVV10": "4.8e0, 1.0e3, 4.5e5, 1.3e7"}}, "sites_and_saddles_in_RPBE": {"terrace site": {"nearest_neighbours_A": "1 Co at 2.60, 1 Co at 2.61, 1 Co at 2.62", "distance_beyond_the_edge's_row_A": -2.81, "height_over_the_edge's_row_A": 2.2, "most_displaced_atom_of_the_slab": "Co, by 0.04 Å", "adatom's_Bader_charge_e": 1.03, "adatom's_Hirshfeld_moment_muB_along_the_top_layer's": 0.04, "change_in_the_work_function_eV": -0.69, "atoms_around_the_adatom_A": "Mg 0.00 0.00 0.00; Co 1.27 1.07 -2.01; Co -1.28 1.07 -2.00; Co -0.01 -1.08 -2.39; Co -0.01 3.12 -1.66; Co 2.49 -1.07 -2.34; Co -2.51 -1.07 -2.34"}, "saddle on the terrace": {"energy_over_the_terrace_site_eV": 0.028, "nearest_neighbours_A": "1 Co at 2.54, 1 Co at 2.55, 1 Co at 2.91", "distance_beyond_the_edge's_row_A": -3.27, "height_over_the_edge's_row_A": 2.2, "most_displaced_atom_of_the_slab": "Co, by 0.06 Å", "adatom's_Bader_charge_e": 1.03, "adatom's_Hirshfeld_moment_muB_along_the_top_layer's": 0.05, "change_in_the_work_function_eV": -0.69, "adatom's_rough_share_of_the_motion_along_the_path": 0.99, "atoms_around_the_adatom_A": "Mg 0.00 0.00 0.00; Co 0.52 1.54 -1.95; Co -0.77 -0.64 -2.34; Co 1.74 -0.61 -2.26; Co -1.98 1.48 -1.87; Co 0.50 -2.75 -2.65; Co 3.02 1.50 -1.89; Co -0.76 3.59 -1.60; Co -3.27 -0.62 -2.28; Co 0.51 0.45 -4.14"}, "saddle of the descent by a hop": {"energy_over_the_terrace_site_eV": 0.571, "nearest_neighbours_A": "2 Co at 2.63", "distance_beyond_the_edge's_row_A": 1.24, "height_over_the_edge's_row_A": 1.94, "most_displaced_atom_of_the_slab": "Co, by 0.03 Å", "adatom's_Bader_charge_e": 0.77, "adatom's_Hirshfeld_moment_muB_along_the_top_layer's": 0.07, "change_in_the_work_function_eV": -0.57, "adatom's_rough_share_of_the_motion_along_the_path": 0.99, "atoms_around_the_adatom_A": "Mg 0.00 0.00 0.00; Co -1.26 -0.88 -2.13; Co 1.26 -0.88 -2.13; Co 0.00 -2.97 -2.43; Co 0.00 0.30 -3.86; Co 3.76 -0.88 -2.10; Co -3.77 -0.88 -2.10"}, "saddle of the descent by exchange": {"energy_over_the_terrace_site_eV": 0.713, "nearest_neighbours_A": "1 Co at 2.60, 1 Co at 2.62, 1 Co at 2.63, 1 Co at 2.79, 1 Co at 2.81", "distance_beyond_the_edge's_row_A": -0.25, "height_over_the_edge's_row_A": 1.28, "most_displaced_atom_of_the_slab": "Co, by 1.92 Å, with its neighbours 1 Co at 2.26, 1 Co at 2.29, 1 Co at 2.58, 1 Co at 2.59, 1 Mg at 2.62 Å", "adatom's_Bader_charge_e": 1.22, "adatom's_Hirshfeld_moment_muB_along_the_top_layer's": -0.11, "change_in_the_work_function_eV": -0.36, "adatom's_rough_share_of_the_motion_along_the_path": 0.17, "atoms_around_the_adatom_A": "Mg 0.00 0.00 0.00; Co 1.23 -1.69 -1.55; Co -0.60 2.31 -1.08; Co -1.33 -1.67 -1.54; Co 2.49 0.45 -1.18; Co -2.48 0.54 -1.21; Co -0.06 -0.54 -3.30; Co 1.16 1.64 -2.85; Co -1.35 1.60 -3.09; Co 2.45 -0.52 -3.36"}, "site at the step's foot": {"energy_over_the_terrace_site_eV": -0.3, "nearest_neighbours_A": "1 Co at 2.63, 1 Co at 2.66, 1 Co at 2.72, 1 Co at 2.78, 1 Co at 2.81", "distance_beyond_the_edge's_row_A": 2.49, "height_over_the_edge's_row_A": 0.24, "most_displaced_atom_of_the_slab": "Co, by 0.05 Å", "adatom's_Bader_charge_e": 1.23, "adatom's_Hirshfeld_moment_muB_along_the_top_layer's": -0.06, "change_in_the_work_function_eV": -0.33, "atoms_around_the_adatom_A": "Mg 0.00 0.00 0.00; Co 1.24 0.93 -2.13; Co -1.32 0.92 -2.12; Co -0.04 -1.24 -2.42; Co 1.21 -2.42 -0.64; Co -1.30 -2.40 -0.64; Co -0.04 3.01 -1.70; Co 2.46 -1.23 -2.38; Co -2.55 -1.23 -2.38"}, "saddle along the step's foot": {"energy_over_the_terrace_site_eV": -0.163, "nearest_neighbours_A": "1 Co at 2.47, 1 Co at 2.57, 1 Co at 2.92, 1 Co at 2.93", "distance_beyond_the_edge's_row_A": 2.45, "height_over_the_edge's_row_A": 0.26, "most_displaced_atom_of_the_slab": "Co, by 0.16 Å", "adatom's_Bader_charge_e": 1.23, "adatom's_Hirshfeld_moment_muB_along_the_top_layer's": -0.07, "change_in_the_work_function_eV": -0.34, "adatom's_rough_share_of_the_motion_along_the_path": 0.98, "atoms_around_the_adatom_A": "Mg 0.00 0.00 0.00; Co 0.00 1.02 -2.25; Co 0.00 -2.49 -0.65; Co -1.23 -1.19 -2.37; Co 1.24 -1.19 -2.37; Co -2.50 0.94 -2.08; Co 2.50 0.94 -2.08; Co -2.48 -2.36 -0.64; Co 2.48 -2.36 -0.64; Co -1.26 3.06 -1.74; Co 1.26 3.06 -1.74"}}, "clean_surface": {"work_function_eV": {"RPBE": 4.58, "r²SCAN+rVV10": 4.95}, "largest_Hirshfeld_moment_of_an_atom_muB": {"RPBE": 1.91, "r²SCAN+rVV10": 1.96}}, "free_atom": {"moment_muB": {"RPBE": 0.0, "r²SCAN+rVV10": 0.0}}, "run_times": ["r²SCAN+rVV10 relaxation of a bulk metal in the DFT code (1 atoms): 13 s on 8 vCPUs (AMD EPYC).", "r²SCAN+rVV10 relaxation of a clean slab (96 atoms): 3,658 s on 16 vCPUs (Intel Xeon).", "RPBE relaxation of a bulk metal in the DFT code (1 atoms): 6 s on 8 vCPUs (AMD EPYC).", "RPBE relaxation of a clean slab, 2 runs (96 atoms): 119 to 541 s each on 16 vCPUs (Intel Xeon).", "search for sites and paths on the learned potential PET-OMat-S v1.0.0 (97 atoms): 369 s on 8 vCPUs (AMD EPYC).", "RPBE single points that steer the search in the DFT code, 11 runs (97 atoms): 12 to 26 s each on one H100.", "search for sites and paths on the learned potential PET-OMat-S v1.0.0, corrected to the DFT points so far, 2 runs (97 atoms): 314 to 557 s each on 8 vCPUs (AMD EPYC, Intel Xeon).", "RPBE points that settle a minimum, and its search for lower states, in the DFT code, 4 runs (97 atoms): 33 to 75 s each on one H100.", "RPBE points that settle a saddle, and its search for lower states, in the DFT code, 6 runs (97 atoms): 40 to 188 s each on one H100.", "search for sites and paths on the learned potential PET-MAD-S v1.6.0, corrected to the DFT points so far, 3 runs (97 atoms): 458 to 973 s each on 8 vCPUs (AMD EPYC).", "RPBE single point of a clean slab, with the search for lower states, in the DFT code (96 atoms): 394 s on 16 vCPUs (AMD EPYC).", "RPBE states of a free atom in the DFT code (1 atoms): 7 s on 8 vCPUs (AMD EPYC).", "RPBE single points for the adatom's vibrations in the DFT code, 5 runs (97 atoms): 32 to 42 s each on one H100.", "r²SCAN+rVV10 single point of a clean slab, with the search for lower states, in the DFT code (96 atoms): 2,078 s on 16 vCPUs (Intel Xeon).", "r²SCAN+rVV10 states of a free atom in the DFT code (1 atoms): 47 s on 8 vCPUs (AMD EPYC).", "r²SCAN+rVV10 points that settle a minimum, and its search for lower states, in the DFT code, 2 runs (97 atoms): 167 to 171 s each on one H100.", "r²SCAN+rVV10 points that settle a saddle, and its search for lower states, in the DFT code, 5 runs (97 atoms): 144 to 185 s each on one H100."]}